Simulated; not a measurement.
{"formula": "TiAuIn", "space_group": "P6_3/mmc", "property": "Mössbauer parameters", "of": {"nucleus": "197Au"}, "method": {"name": "r²SCAN", "program": "dft", "known_error": "Those of linear gold(I) were 11 to 38% too small, and those of square-planar gold(III) up to 1.9 mm/s off, most of all where the measured one is near zero. These runs use the DFT code's usual PAW data, as the ground state did."}, "notes": ["The hyperfine field rests on the calculated magnetic order, leaves out its orbital and dipolar parts, which can be as large, and isn't given as a value. It has hardly been tested at this nucleus, and may be several times off.", "Spin–orbit coupling is left out, which can move the gradients at and beside Au and In. In our tests it moved some heavy elements' by next to nothing, and Bi's in Bi₂Se₃ by over half.", "The gradients are those of the magnetic state, whose order, uneven filling of the orbitals or slight distortion can give a site a gradient or an asymmetry that the structure's symmetry forbids.", "The line was fitted to shifts from −1.47 to +2.45 mm/s, so one outside that range may be further off.", "The remaining notes are on the crystal's structure and ground state.", "r²SCAN can give a metal moments that are too large, or that the real one lacks, and can choose the wrong order."], "caution": "The crystal's structure or ground state is in some doubt; see the notes after the results.", "values": {"sites": {"Au": {"isomer_shift_mm_per_s": null, "quadrupole_splitting_mm_per_s": 1.94, "Vzz_1e21_V_per_m2": 18.2, "asymmetry": 0.13, "Vzz_axis": "along c (towards a neighbouring In)", "contact_hyperfine_field_T": null}}}, "structure": {"cell": {"a": 4.663, "c": 5.998}, "sites": [["Ti", "2a", 0, 0, 0], ["Au", "2c", "1/3", "2/3", 0.25], ["In", "2d", "1/3", "2/3", 0.75]], "relaxed_in": "r²SCAN", "starting_structure": "a calculated one from the Alexandria database"}, "ground_state": {"method": "r²SCAN", "program": "dft", "energy_above_hull_meV_per_atom": 46, "magnetic_order": "antiferromagnetic"}, "notes_on_the_results": {"notes": ["The parameters are for atoms at rest. Velocities are for the γ ray of 77.3 keV. The splitting has the sign of eQVzz, for the ground level's tabulated quadrupole moment Q of +547 mb (Stone, IAEA, INDC(NDS)-0833, 2021).", "At Au the isomer shift comes out as +3.57 mm/s.", "At Au the calculation gives a contact hyperfine field of size 10.2 T.", "By Löwdin's projections in the DFT code, Au's d orbitals hold 9.59 electrons, and dxy + dx²−y² − (dxz + dyz)/2 − dz² is −0.04, with z along the axis of Vzz. These counts move charge from anions to cations, so they compare only between sites with like neighbours, and to about 0.03 electron. A positive imbalance makes Vzz more positive, but uneven p orbitals, which aren't counted, often outweigh it.", "The isomer shift is against a source in Pt, from the density at the nucleus by a straight line that is fitted to the measured shifts of 12 sites. It misses those by nearly a fifth of their range, so the shift isn't given as a value.", "The remaining notes are on the crystal's structure and ground state.", "Another structure of this formula, one built by analogy with a form of ZrAuIn, in space group F-43m, lies 42 meV per atom below the crystal.", "In its magnetic order, a distortion strains the crystal by up to 1.3% and shifts atoms by up to 0.05 Å, which is averaged out in the structure that is given."]}, "run_times": {"this_property": ["r²SCAN single point with electric field gradients (12 atoms, 840 k-points, spin-polarised): 80 s on 16 vCPUs (Intel Xeon).", "r²SCAN single point with electric field gradients on a coarser k-mesh as a check (12 atoms, 400 k-points, spin-polarised): 77 s on 4 vCPUs (Intel Xeon).", "r²SCAN single point (12 atoms, 400 k-points, spin-polarised): 28 s on 16 vCPUs (AMD EPYC).", "Together these used 34 vCPU-minutes."]}}